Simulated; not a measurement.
{"formula": "La5RuZn2", "space_group": "Pbam", "property": "plasma frequency and Fermi velocity", "method": {"name": "r²SCAN", "program": "The DFT code and BoltzTraP2 26.3.1", "known_error": "In our tests on 28 metals, its plasma frequencies missed the measured ones by 13% in the median and were mostly too high, most of all in the magnets Fe and FeSn, at 1.7 and 2.6 times the measured."}, "notes": ["BoltzTraP2 interpolated the bands from 540 irreducible k-points. The sums over the Fermi surface are at 300 K, without spin–orbit coupling. The plasma frequency is Drude's, unscreened. All electrons are taken to have one mean free path λ, which isn't calculated. Correlations that make electrons heavier are left out."], "values": {"plasma_frequency_eV": 2.08, "rms_fermi_velocity_1e5_m_per_s": 2.25, "resistivity_times_mean_free_path_1e-16_ohm_m2": 27.3, "lowest_plasma_frequency_eV": 1.74, "highest_plasma_frequency_eV": 2.59, "resistivity_times_mean_free_path_along_best_axis_1e-16_ohm_m2": 18.1, "resistivity_times_mean_free_path_along_worst_axis_1e-16_ohm_m2": 39.9}, "structure": {"cell": {"a": 8.138, "b": 11.726, "c": 4.907}, "sites": [["La", "2a", 0, 0, 0], ["La", "4g", 0.1481, 0.3002, 0], ["La", "4h", 0.1786, 0.5849, 0.5], ["Ru", "2c", 0, 0.5, 0], ["Zn", "4h", 0.0647, 0.844, 0.5]], "relaxed_in": "r²SCAN", "starting_structure": "a calculated one from the Alexandria database"}, "ground_state": {"method": "r²SCAN", "program": "dft", "energy_above_hull_meV_per_atom": 23, "magnetic_order": "none"}, "notes_on_the_results": {"notes": ["The plasma frequency is 2.59 eV along c, 1.80 along a and 1.74 along b, with a root mean square of 2.08. On their own k-mesh, these sums have 0.96 states per eV and atom at the Fermi level.", "The resistivity times λ is 18.1 × 10⁻¹⁶ Ω m² along c, 33.9 along a and 39.9 along b, with a harmonic mean of 27.3."]}, "run_times": {"this_property": ["r²SCAN single point with band energies, 7 runs (16 atoms, 96 k-points): from 21 s (bands at 40 k-points) to 64 s (bands at 320 k-points) on 16 vCPUs (AMD EPYC), summing to 5.3 min.", "BoltzTraP2, band interpolation and Boltzmann transport, 4 runs (16 atoms, 12 bands): from 3 s (40 irreducible k-points) to 4 s (540 irreducible k-points) on 4 vCPUs (AMD EPYC), summing to 14 s.", "Together these used 87 vCPU-minutes."]}}